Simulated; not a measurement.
{"formula": "Ca3BiN", "space_group": "Pm-3m", "property": "point defect", "of": {"defect": "C on N's site"}, "method": {"name": "r²SCAN supercell at one k-point, searched from several starting structures in PBEsol, relaxed in VASP, given its energies by single points in our DFT code, corrected for its size, and set against HSE06's band edges", "program": "VASP 6.6.1 for the supercells' structures, with our DFT code for their energies, our DFT code for the band edges and the permittivity, and pydefect 0.10.1 for the correction", "known_error": "Twenty-four acceptors' levels were 0.26 eV from measured ones on average, and mostly too deep; formation energies were 0.5 eV off for Schottky and Frenkel pairs, nearly all in halides, and a like calculation of neutral oxygen vacancies was 0.8 eV off. All those tests but the oxygen vacancies' had VASP's energies for the supercells, and not our DFT code's. The cells weren't relaxed again in our DFT code, which would usually change the energies only slightly. A capture's relaxation and emission peak are more sensitive to that."}, "notes": ["Charges from +1 to −1 were calculated, in a supercell of 50 atoms whose images lie 10.9 Å apart. There, at one mean-value k-point, away from Γ, VASP relaxed nine defect structures with PBEsol, and then, with r²SCAN, the best at each charge that the defect held. A relaxation stops, often at its first step in the second functional, once it is predicted to gain under 4 meV more in the first or 8 meV in the second, and that gain is counted. One that runs out of steps may have up to 50 meV left. The size correction (after Kumagai and Oba) uses a static permittivity of 24.", "N₂ is taken as no richer than at 1000 K and 1 bar, and all else is at 0 K.", "The remaining notes are on the crystal's structure and ground state.", "The ground state's two gaps alone don't show whether spin–orbit coupling has inverted the bands.", "Without spin–orbit coupling, the gap in r²SCAN of a compound of Pb, Bi or Po can be far wider than the real one, as it is in PbTe and Bi₂Te₃.", "With spin–orbit coupling a gap in r²SCAN is usually too narrow, unless the bands are inverted, so it needn't be nearer the real one than the gap without."], "caution": "Some of these results are doubtful; see the notes after them.", "structure": {"cell": {"a": 4.885}, "sites": [["Ca", "3c", 0, 0.5, 0.5], ["Bi", "1a", 0, 0, 0], ["N", "1b", 0.5, 0.5, 0.5]], "relaxed_in": "r²SCAN", "starting_structure": "a measured one from the Crystallography Open Database"}, "values": {"host_band_gap_eV": 1.05, "stable_charges": [1, 0, -1], "transition_levels": [{"charges": "+1/0", "above_valence_band_eV": 0.04, "below_conduction_band_eV": 1.01}, {"charges": "0/-1", "above_valence_band_eV": 0.56, "below_conduction_band_eV": 0.49}], "formation_energy_with_fermi_level_at_valence_band_top_eV": {"+1": 1.01, "0": 1.05, "-1": 1.62}, "formation_energy_with_fermi_level_in_mid_gap_eV": 1.05, "growth_for_these_energies": {"favours_the_defect": "most", "chemical_potentials_from_elements_at_0_K_eV": {"C": -0.47, "N": -3.29}, "in_equilibrium_with": ["elemental Ca", "solid Ca₂Bi from the Materials Project", "solid Ca₂C₃ from our own calculations"]}, "unpaired_electrons": {"+1": 2, "0": 1, "-1": 0}, "capture_of_a_carrier": {"charge_before": -1, "captures": "hole", "zero_phonon_line_eV": 0.56, "relaxation_energy_eV": 0.26, "mean_phonon_energy_meV": 37, "huang_rhys_factor": 6.9, "classical_barrier_to_nonradiative_capture_eV": 0.09, "emission_peak_if_radiative_eV": 0.31, "emission_width_at_300_K_eV": 0.29}}, "ground_state": {"method": "r²SCAN", "program": "our DFT code", "energy_above_hull_meV_per_atom": 0, "magnetic_order": "none"}, "notes_on_the_results": {"notes": ["Aligned by the mean electrostatic potential, HSE06's valence-band top lies 0.25 eV below r²SCAN's, and its conduction-band bottom 0.10 eV above r²SCAN's, whose gap is 0.70 eV with the supercell's settings. These values leave out spin–orbit coupling, which narrows the ground state's gap by 0.34 eV. Unless it is said below, a deep level stays put while those edges move, so its depth changes by that edge's shift.", "The formation energies and levels are from single points in our DFT code with r²SCAN, at the same k-point, on the structures that VASP relaxed: the perfect cell's and the defect's at charges of +1, 0 and −1, and also as the trapped hole distorts it. The elements' energies are our DFT code's too, as the chemical potentials are. The structures, the spins, the orbitals that decide which states count and the relaxation that follows a capture are VASP's. So are r²SCAN's own gap and band edges above.", "At a charge of −1, it has 6 Ca at 2.45 Å, where N had 6 Ca at 2.44 Å. At a charge of 0, with one unpaired electron and 62% of the atoms' spin on one C, it has 6 Ca at 2.47 to 2.50 Å, where N had 6 Ca at 2.44 Å. At a charge of +1, with two unpaired electrons and 54% of the atoms' spin on one C, it has 6 Ca at 2.54 Å, where N had 6 Ca at 2.44 Å.", "At a charge of −1 the defect can capture a hole from the valence-band top, which frees 0.56 eV. The atoms then move, by 1.2 amu^½ Å in mass-weighted distance, and give 0.26 eV to phonons, so the emission peaks at 0.31 eV. Of that relaxation, 0.12 eV is the correction for the cell's size, mostly for the ions' polarisation beyond it. The motion and its forces are only those within the cell. By the forces that set off that motion, the phonons' mean energy is 37 meV, and so the Huang–Rhys factor is 6.9. That makes the band 0.23 eV wide at half its height in the cold, and 0.29 eV at 300 K. The two states' parabolas cross 0.09 eV up, which is the classical barrier to capture without light. Any error in HSE06's gap passes into these energies. Stiff modes rule the phonons' mean energy, so the Huang–Rhys factor is a lower bound. In our tests in GaN, this method's emission peaks were 0.15 to 0.9 eV too low.", "At a charge of +1 at least one starting structure didn't settle, or rearranged the whole cell, and is left out.", "The level (+1/0) lies inside r²SCAN's own valence band, and would leave the gap if it moved with that edge to HSE06's. The level (+1/0) lies so near the valence-band top that the charge +1 may not be stable. Each charge's spin was chosen at a k-point that splits degenerate levels, and in PBEsol unless another came close there, so a higher one may be the true one. Only the nearest neighbours are listed, so longer bonds may be left out."]}, "run_times": {"this_property": ["Our DFT code, HSE06 single point (5 atoms, 128 k-points): 8 s on 16 vCPUs (AMD EPYC).", "Our DFT code, r²SCAN single point with band energies, 2 runs (5 atoms, 256 k-points): 7 s (bands at 20 k-points) and 8 s (bands at 4 k-points) on 4 vCPUs (Intel Xeon).", "Our DFT code, r²SCAN DFPT Γ-point phonons, permittivity and Born charges with their ground state (5 atoms, 500 k-points, 2,916-point k-mesh for the density and further k-points of its own for the field's response): 59 s on 4 vCPUs (AMD EPYC 9R45).", "pydefect, finite-size charge corrections, 16 runs: 2 to 3 s each on 4 vCPUs, summing to 37 s.", "Our DFT code, r²SCAN single point, 5 runs (50 atoms, 1 k-point): from 20 s to 2.1 min (spin-polarised) on 4 vCPUs (Intel Xeon), summing to 5.6 min.", "Its runs, timed or not, include those on the perfect crystal, and any on an element, but not those behind its hull of competing phases."]}}